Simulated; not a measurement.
{"material": "amorphous SiO₂/largely crystalline HfO₂ with an oxide layer of 50% Al and 50% Ti, at 3.6×10¹⁴ cations/cm²", "family": "thinner and thicker dipole layers between amorphous silica and largely crystalline hafnia", "design": {"dopant": "Al", "codopant": "Ti", "share": 50, "cations": 4}, "added_cations_1e14_per_cm2": {"Al": 1.81, "Ti": 1.81}, "method": "Learned potentials made this structure. NEP89 quenched the two films, and PET-MAD relaxed them, and then, with every mass set to 25 u, melted the middle of the stack at 5000 K, held it at 3200 K for 4.5 ps, cooled it to 1400 K in 9 ps and then to 100 K, and relaxed it. r²SCAN at 500 eV (PAW, Γ point, dipole correction) then relaxed it for up to 12 steps, towards 0.12 eV/Å. Atoms tagged 0 stayed where the potentials put them, and those tagged 2 moved as one body. The undoped stacks' and crystalline oxides' values were calculated beforehand in the DFT code, with the same PAW files. A threshold shift is the vacuum step of a blank, which is the same stack with a layer of HfO₂, less this stack's. The blank's layer has as many cations as this one. What HSE06 adds to the blank is taken from a blank with eight. No cell was tested for whether bonds still join the silica to the hafnia.", "check_against_measurements": "At this dose the method failed its check. With La, Al and Y, mean shifts from the blank were 0.165 V off, where predicting no shift gives 0.166, though the three came out in the measured order. From the stack with no layer, which wasn't the check's zero, they were 0.05 V off. The measured values were interpolated or scaled from other doses, and the other elements and quantities are unchecked at this one. Measured with Al alone, in other stacks: +40 mV for each 10¹⁴/cm² (Suarez-Segovia et al., IEEE Electron Device Letters), and +0.12 V for 0.56 nm of its oxide (Zheng et al., IEEE Transactions on Electron Devices, 2022). Measured with Ti alone, in other stacks: about +0.25 V for 1 nm of its oxide (Maeng et al., Applied Physics Letters 96, 082905, 2010).", "limits": "There is no silicon channel, gate metal or fixed charge, and the layer was put at the interface by hand. The potentials have no explicit long-range electrostatics. PET-MAD's energies favour large dipoles more than r²SCAN's do, so it probably exaggerates differences between layers. The slab's free faces can set its gap. The melt's height is fixed by an assumed volume for each oxide, which the added thickness mostly repeats.", "note": "This is one small glass. Its step scatters from glass to glass by 0.6 to 1.2 V, depending on the layer, so only the mean of many is a prediction. A state's shares are as the DFT code divides it among the atoms, and another division would give other shares.", "zero_of_the_shifts": "The blank only adds HfO₂ to HfO₂, which should shift nothing, yet its vacuum step lies 0.21 ± 0.05 V from that of the stack with no layer, for an unknown cause. So the zero of these shifts is unsure by about that much, and those from the blank were mostly more negative than the measured ones.", "threshold_shift_of_all_cells_V": {"mean": 0.027, "standard_error": 0.071, "cells": 127, "mean_from_the_stack_with_no_layer": 0.244}, "r2SCAN": {"vacuum_step_hafnia_less_silica_eV": -1.597, "slab_gap_eV": 3.834, "highest_filled_state_shares": {"O": 0.95, "Si": 0.0, "Hf": 0.05, "Al": 0.0, "Ti": 0.0}, "lowest_empty_state_shares": {"O": 0.2, "Si": 0.01, "Hf": 0.05, "Al": 0.0, "Ti": 0.74}, "threshold_shift_V": -0.359, "largest_force_left_eV_per_angstrom": 0.333, "dopants": {"Al": {"effective_coordination_number": 4.25, "oxygen_bond_angstrom": 1.798, "share_of_its_oxygens_on_Si": 0.38, "share_of_its_oxygens_on_Hf": 0.62}, "Ti": {"effective_coordination_number": 3.94, "oxygen_bond_angstrom": 1.847, "share_of_its_oxygens_on_Si": 0.5, "share_of_its_oxygens_on_Hf": 0.38}}, "Si_O_Si_bridges": 43, "oxygens_on_one_Si": 10, "O_O_bonds": 0}, "structure_from_the_learned_potentials": {"cell_angstrom": [10.5, 10.5, 28.0], "elements": "O O O O O Si O Si O O O O Si O Si O Si O Si O O O O Si O Si Si Si O Si O O O Si O Si Si O Si Si O O Si O O Si O Si O O O O O O O Si Si O O O O Si O O O O O O Si O O Si O O O O Hf O Hf Hf Hf Hf O O O O O O O Hf O O O O O O Hf O Hf Hf O O O O O O Hf O O O O Hf O Hf O O O Hf O Hf O O O O Hf O O O O O Hf Hf Hf O O Hf Hf O O Hf O Hf Hf Hf O O Al Al Ti O O O O O Ti", "tags": "11101000101010011001111111101001000111111101001000110011101000000100001011211122222121222121112122121111212211212121222222112212221211111211211211111111111", "positions_angstrom": [[3.956, 2.057, 10.377], [2.398, 7.761, 10.082], [6.086, 5.78, 11.747], [7.817, 4.798, 8.191], [0.066, 4.151, 12.381], [1.522, 1.25, 6.44], [5.402, 3.393, 7.934], [4.64, 0.647, 6.571], [2.266, 0.366, 18.909], [2.52, 8.545, 5.62], [4.324, 4.836, 9.922], [1.077, 5.396, 6.92], [4.35, 0.615, 9.66], [9.558, 6.74, 8.152], [8.636, 4.002, 7.034], [9.712, 0.839, 9.499], [2.028, 6.719, 11.234], [3.071, 0.876, 6.326], [10.462, 2.067, 8.793], [8.594, 7.058, 12.202], [1.575, 5.319, 10.556], [7.55, 6.784, 9.846], [6.972, 0.07, 12.998], [0.326, 4.534, 13.961], [9.773, 1.216, 12.107], [9.915, 8.011, 12.461], [4.67, 2.039, 14.577], [1.106, 8.886, 6.337], [7.911, 5.096, 16.542], [4.436, 5.568, 5.939], [0.708, 10.421, 5.877], [0.559, 2.992, 9.992], [4.964, 9.688, 5.937], [10.241, 6.297, 6.732], [1.336, 2.779, 5.834], [6.578, 9.956, 11.59], [4.57, 5.318, 11.428], [7.789, 10.371, 10.618], [3.655, 2.428, 11.942], [9.335, 0.174, 10.936], [3.48, 6.419, 11.968], [9.47, 5.045, 10.223], [2.011, 4.146, 6.467], [9.979, 9.227, 11.362], [1.316, 8.785, 7.964], [4.153, 4.334, 8.418], [2.116, 2.209, 12.323], [5.995, 3.208, 6.409], [0.04, 7.7, 5.954], [4.352, 5.691, 7.559], [0.211, 3.014, 14.592], [0.831, 7.205, 12.198], [7.597, 3.036, 6.304], [9.241, 5.176, 6.065], [3.006, 10.221, 9.505], [0.299, 4.353, 10.8], [7.171, 6.991, 11.408], [9.753, 3.099, 7.775], [6.365, 8.345, 11.667], [5.626, 4.54, 5.544], [3.855, 8.33, 7.859], [4.02, 8.399, 6.229], [4.667, 7.1, 5.493], [5.421, 1.825, 5.805], [1.115, 1.322, 7.985], [5.268, 10.448, 10.784], [2.792, 3.655, 7.82], [5.012, 0.698, 8.155], [2.661, 8.774, 8.881], [3.067, 4.83, 5.425], [4.099, 4.009, 12.308], [8.626, 5.834, 9.12], [3.33, 5.339, 16.57], [4.376, 2.629, 17.785], [2.24, 2.003, 22.574], [5.868, 8.19, 18.252], [4.056, 9.24, 18.476], [3.997, 0.096, 17.033], [7.489, 8.401, 22.147], [2.238, 5.814, 21.052], [0.489, 8.402, 22.15], [0.489, 3.15, 22.149], [7.489, 6.928, 20.759], [0.767, 8.658, 16.425], [0.488, 9.652, 20.565], [0.528, 0.724, 16.951], [0.49, 1.679, 20.759], [5.74, 7.256, 22.573], [0.49, 4.402, 20.567], [5.832, 7.592, 16.125], [9.237, 9.695, 22.52], [5.098, 6.464, 14.681], [6.175, 9.109, 15.127], [3.841, 7.934, 16.785], [9.238, 2.003, 22.573], [9.279, 0.378, 18.874], [3.99, 8.4, 22.15], [7.488, 1.678, 20.759], [2.462, 1.518, 17.14], [5.738, 5.814, 21.051], [7.924, 7.667, 16.572], [7.252, 2.506, 17.689], [5.73, 5.164, 18.709], [9.849, 8.47, 13.997], [2.238, 7.254, 22.575], [0.314, 5.897, 16.937], [5.738, 0.565, 21.049], [9.239, 7.254, 22.575], [5.64, 0.18, 19.029], [2.152, 8.314, 18.672], [3.987, 4.4, 20.568], [0.53, 9.601, 18.4], [7.488, 9.651, 20.563], [2.053, 7.091, 17.106], [3.987, 9.65, 20.566], [9.615, 3.179, 17.842], [2.236, 9.696, 22.523], [2.238, 0.565, 21.05], [0.489, 6.929, 20.76], [9.239, 0.566, 21.048], [5.739, 2.005, 22.574], [5.738, 4.446, 22.525], [9.512, 8.325, 18.618], [7.424, 10.496, 17.151], [7.489, 3.15, 22.15], [3.989, 1.678, 20.76], [2.221, 5.71, 18.872], [3.988, 6.927, 20.763], [7.486, 4.401, 20.566], [2.236, 4.445, 22.526], [7.604, 4.359, 18.361], [9.239, 5.815, 21.05], [7.71, 9.047, 18.492], [1.819, 5.132, 14.182], [8.926, 0.286, 15.269], [3.792, 5.064, 14.598], [3.833, 4.437, 18.338], [9.238, 4.444, 22.523], [1.972, 3.243, 18.062], [9.04, 1.369, 17.13], [5.739, 9.696, 22.522], [0.42, 4.515, 18.452], [5.734, 1.216, 17.348], [3.989, 3.15, 22.151], [3.228, 1.884, 15.317], [5.039, 3.592, 14.818], [7.185, 10.455, 14.695], [10.447, 9.702, 15.087], [9.121, 6.305, 16.089], [4.568, 1.623, 13.016], [5.956, 1.248, 15.26], [9.694, 5.575, 14.5], [1.002, 0.254, 14.164], [9.167, 5.496, 19.002], [0.612, 1.707, 13.273]]}, "structure_after_r2SCAN": {"cell_angstrom": [10.5, 10.5, 28.0], "elements": "O O O O O Si O Si O O O O Si O Si O Si O Si O O O O Si O Si Si Si O Si O O O Si O Si Si O Si Si O O Si O O Si O Si O O O O O O O Si Si O O O O Si O O O O O O Si O O Si O O O O Hf O Hf Hf Hf Hf O O O O O O O Hf O O O O O O Hf O Hf Hf O O O O O O Hf O O O O Hf O Hf O O O Hf O Hf O O O O Hf O O O O O Hf Hf Hf O O Hf Hf O O Hf O Hf Hf Hf O O Al Al Ti O O O O O Ti", "tags": "11101000101010011001111111101001000111111101001000110011101000000100001011211122222121222121112122121111212211212121222222112212221211111211211211111111111", "positions_angstrom": [[3.892, 1.97, 10.385], [2.463, 7.733, 10.075], [6.079, 5.641, 11.735], [7.817, 4.798, 8.191], [0.096, 4.278, 12.392], [1.522, 1.25, 6.44], [5.402, 3.393, 7.934], [4.64, 0.647, 6.571], [1.88, -0.794, 18.714], [2.52, 8.545, 5.62], [4.308, 4.715, 9.959], [1.077, 5.396, 6.92], [4.337, 0.572, 9.631], [9.558, 6.74, 8.152], [8.636, 4.002, 7.034], [9.687, 0.838, 9.483], [2.052, 6.638, 11.158], [3.071, 0.876, 6.326], [10.462, 2.067, 8.793], [8.572, 6.957, 12.079], [1.563, 5.274, 10.43], [7.483, 6.741, 9.784], [6.909, -0.107, 12.913], [0.138, 4.397, 14.011], [9.876, 0.904, 12.146], [9.913, 7.899, 12.258], [4.535, 1.402, 14.538], [1.106, 8.886, 6.337], [7.715, 4.154, 16.53], [4.436, 5.568, 5.939], [0.708, 10.421, 5.877], [0.511, 2.948, 10.046], [4.964, 9.688, 5.937], [10.241, 6.297, 6.732], [1.336, 2.779, 5.834], [6.562, 9.808, 11.487], [4.554, 5.166, 11.48], [7.828, 10.202, 10.579], [3.601, 2.221, 11.956], [9.381, 0.019, 10.847], [3.435, 6.253, 11.95], [9.447, 5.032, 10.224], [2.011, 4.146, 6.467], [10.05, 9.042, 11.084], [1.316, 8.785, 7.964], [4.153, 4.334, 8.418], [2.073, 2.078, 12.456], [5.995, 3.208, 6.409], [0.04, 7.7, 5.954], [4.352, 5.691, 7.559], [0.088, 2.818, 14.468], [0.842, 7.092, 12.12], [7.597, 3.036, 6.304], [9.241, 5.176, 6.065], [2.973, 10.216, 9.509], [0.283, 4.352, 10.788], [7.118, 6.876, 11.352], [9.753, 3.099, 7.775], [6.278, 8.214, 11.573], [5.626, 4.54, 5.544], [3.855, 8.33, 7.859], [4.02, 8.399, 6.229], [4.667, 7.1, 5.493], [5.421, 1.825, 5.805], [1.115, 1.322, 7.985], [5.302, 10.371, 10.672], [2.792, 3.655, 7.82], [5.012, 0.698, 8.155], [2.661, 8.774, 8.881], [3.067, 4.83, 5.425], [4.068, 3.801, 12.35], [8.626, 5.834, 9.12], [3.155, 4.489, 16.55], [3.85, 1.5, 17.817], [1.839, 0.769, 22.472], [5.368, 7.213, 18.001], [3.558, 8.192, 18.284], [3.604, -0.917, 16.809], [7.089, 7.167, 22.045], [1.837, 4.58, 20.949], [0.088, 7.168, 22.047], [0.089, 1.916, 22.047], [7.089, 5.694, 20.657], [0.432, 7.829, 16.124], [0.088, 8.418, 20.462], [0.044, -0.367, 16.927], [0.089, 0.445, 20.657], [5.34, 6.022, 22.471], [0.089, 3.168, 20.464], [5.439, 7.024, 15.794], [8.836, 8.461, 22.418], [4.96, 5.673, 14.478], [6.028, 8.4, 14.676], [3.419, 7.14, 16.323], [8.837, 0.769, 22.47], [8.853, -0.92, 18.816], [3.589, 7.166, 22.048], [7.087, 0.444, 20.656], [2.05, 0.493, 16.822], [5.338, 4.58, 20.949], [7.353, 6.755, 16.466], [6.791, 1.489, 17.612], [5.351, 4.071, 18.685], [9.791, 8.486, 13.715], [1.838, 6.02, 22.473], [0.085, 4.957, 16.958], [5.337, -0.669, 20.946], [8.838, 6.02, 22.472], [5.156, -0.904, 18.916], [1.752, 7.105, 18.309], [3.586, 3.166, 20.466], [0.161, 8.43, 18.259], [7.088, 8.417, 20.461], [1.65, 6.23, 16.439], [3.586, 8.416, 20.464], [9.16, 2.082, 18.0], [1.836, 8.462, 22.421], [1.838, -0.669, 20.947], [0.089, 5.695, 20.658], [8.838, -0.668, 20.946], [5.338, 0.771, 22.472], [5.338, 3.212, 22.423], [9.114, 7.108, 18.107], [6.967, 9.448, 17.098], [7.088, 1.916, 22.047], [3.588, 0.444, 20.658], [1.863, 4.394, 18.911], [3.588, 5.693, 20.661], [7.086, 3.167, 20.464], [1.835, 3.211, 22.424], [7.241, 3.317, 18.273], [8.838, 4.581, 20.948], [7.275, 7.931, 18.327], [1.605, 5.046, 14.474], [8.56, -0.28, 15.292], [3.651, 4.344, 14.602], [3.461, 3.388, 18.234], [8.838, 3.21, 22.42], [1.489, 2.232, 17.592], [8.552, 0.344, 17.253], [5.339, 8.462, 22.42], [0.092, 3.476, 18.34], [5.262, 0.199, 17.291], [3.588, 1.916, 22.048], [3.096, 1.168, 15.228], [4.924, 2.918, 14.911], [6.955, 9.854, 14.53], [10.218, 9.331, 15.154], [8.784, 5.556, 16.381], [4.472, 1.267, 12.925], [5.68, 0.464, 15.219], [9.46, 5.313, 14.654], [0.89, 0.089, 14.598], [8.804, 4.463, 18.896], [0.607, 1.402, 13.399]]}, "run_times": ["melt and quench of 2 cells with the learned potential PET-MAD, 64 runs (155 atoms): 1,878 to 4,129 s each on 4 vCPUs (AMD EPYC, Intel Xeon).", "r²SCAN relaxation, 128 runs (155 atoms): 105 to 705 s each on 16 vCPUs (AMD EPYC, Intel Xeon).", "HSE06 single point, 4 runs (155 atoms): 358 to 824 s each on 16 vCPUs (AMD EPYC, Intel Xeon)."]}